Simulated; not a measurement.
{"formula": "Au4Sn2Sb", "space_group": "P2_1/m", "property": "Bader charges", "method": {"name": "r²SCAN, with Bader's analysis of the density", "program": "our DFT code", "known_error": "In our tests on over 100 crystals, our DFT code's and VASP's mean charges of an element differed by 0.01 e in the median, and by about 0.3 e at most, in perchlorates, where our DFT code's match a calculation with all the electrons."}, "notes": ["Sites are numbered by element in the order of the structure's list, and are given only where an element's atoms differ by 0.05 e or more.", "A Bader charge is not an oxidation state: in a salt it's usually smaller, and in an alloy it also counts how the atoms share the space.", "Our own script averages the atoms' charges, and gives any maximum of the density on a bond between two like atoms of a non-metal or metalloid to those atoms.", "Electrons between the atoms, as in an electride, count as an atom's unless the density has a maximum there.", "The values leave out spin–orbit coupling."], "values": {"mean_charges_e": {"Au": -0.46, "Sn": 0.74, "Sb": 0.35}, "charges_of_unlike_sites_e": {"Au1": -0.55, "Au2": -0.54, "Au3": -0.37}, "mean_basin_volumes_Å3": {"Au": 22.0, "Sn": 20.3, "Sb": 24.9}}, "structure": {"cell": {"a": 6.459, "b": 5.681, "c": 8.69, "beta": 105.89}, "sites": [["Au", "2e", 0.0249, 0.25, 0.3488], ["Au", "2e", 0.7693, 0.25, 0.9378], ["Au", "4f", 0.3612, 0.5032, 0.808], ["Sn", "2e", 0.218, 0.25, 0.0818], ["Sn", "2e", 0.9487, 0.25, 0.6738], ["Sb", "2e", 0.4349, 0.25, 0.5464]], "relaxed_in": "r²SCAN", "starting_structure": "a calculated one from the Alexandria database"}, "ground_state": {"method": "r²SCAN", "program": "our DFT code", "energy_above_hull_meV_per_atom": 68, "magnetic_order": "none"}, "run_times": {"this_property": ["Our DFT code, r²SCAN single point with Bader charges (14 atoms, 288 k-points): 20 s on 16 vCPUs (AMD EPYC)."]}}